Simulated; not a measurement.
{"title": "SiH₃Cl(g) → SiH₃* + Cl*, at neighbouring atoms of two dimers in one row (bare Ge and bare Sn) on otherwise H-covered Ge(001)-2×1", "sort": "dissociative adsorption", "process": "epitaxy on Ge from the vapour, or its doping, pretreatment or contamination", "equation": "SiH₃Cl(g) → SiH₃* + Cl*", "surface": "H-covered Ge(001)-2×1: rows of dimers, eight to a cell. Each dangling bond bears H, except at the reacting site. The site is neighbouring atoms of two dimers in one row (Ge and Sn), which are bare. What it costs to uncover a site isn't counted. In the equation, * marks a group on the surface.", "molecules": ["chlorosilane"], "series": [{"series": "dissociative adsorption, as the reaction changes (crystal: Ge; face: (001)-2×1; cover of the other sites: H; at neighbouring atoms of two dimers in one row (bare Ge and bare Sn))", "what_changes": "the reaction", "here": "SiH₃Cl(g) → SiH₃* + Cl*"}, {"series": "dissociative adsorption, as the site changes (reaction: SiH₃Cl(g) → SiH₃* + Cl*; crystal: Ge; face: (001)-2×1; cover of the other sites: H; site's atoms: Ge and Sn)", "what_changes": "the site", "here": "at neighbouring atoms of two dimers in one row (bare Ge and bare Sn)"}], "method": {"slab": "The slab has 7 atomic layers, and was built at the bulk's r²SCAN+rVV10 lattice constants. Its lowest two layers are held, as is the underside's ending of H. The top's reconstruction and cover were chosen, and weren't tested against others. For this record DFT relaxed all but the 64 held atoms of the slab's 158 (SnGe₁₁₁H₄₆), in a periodic cell of 16.00 by 16.00 Å at 90° (2.56 nm²) that is 27.5 Å high.", "dft": "Plane-wave PAW DFT in our DFT code, with a cutoff of 510 eV (around which the plane waves fade out), the single k-point (0.25, 0.25), Gaussian smearing of 0.02 eV and a dipole correction. Each gas is one molecule in a box, at the same cutoff. Structures were converged on r²SCAN+rVV10's own forces, to 0.03 eV/Å unless a doubt says otherwise, by our optimiser, in which a learned potential only chooses the next point. Each energy is then a single point with a search for lower electronic states, magnetic ones included. The values in HSE06-D3(BJ), rev-vdW-DF2 and RPBE are such single points on r²SCAN+rVV10's structures, and not those methods' own minima or saddles. RPBE has no dispersion term, so can put a state that dispersion binds, as it does a large adsorbed molecule, far too high. The values on a finer k-mesh are single points on the same structures. VASP 6.6.1 repeated r²SCAN+rVV10's single points, with its own PAW datasets and a cutoff of 600 eV.", "search": "Paths were searched with the potential PET-MAD (PET-MAD-S 1.6, learned from r²SCAN without spin), with D3(BJ) added. From 2 choices of reacting atoms it relaxed 107 poses with the bonds half made, tried to climb from 20 of them to saddles, and drove the bonds from 10 other starts, and found 11 paths, repeats included. The choices were of these sorts: SiH₃ goes to the Ge atom and Cl to the Sn atom; SiH₃ goes to the Sn atom and Cl to the Ge atom. 6 of the lowest paths were then tried in DFT. The record gives one that runs downhill from the gas if there is one, and otherwise the lowest, preferring those without side reactions. Each saddle has a negative curvature in DFT, and was followed down on both sides. A lower path, or another reaction altogether, may exist. Any barrier between the gas and the path's start wasn't searched for in DFT.", "clusters": "A value “on a cluster” is the slab's in HSE06-D3(BJ), plus the named method's less HSE06-D3(BJ)'s on H17ClGe8SiSn, which is cut from each structure around the reacting atoms, with H on its 12 cut bonds. A gas is its own cluster. Those runs are our DFT code's, all-electron and scalar-relativistic, with the functionals in x2c-TZVPPall with added diffuse functions, and with no counterpoise correction. Whatever the cluster leaves out, such as most of a molecule's binding by dispersion, stays the hybrid's. As a test of the cut, the change from r²SCAN+rVV10 to HSE06-D3(BJ) in the barrier differs by 0.00 eV between cluster and slab, or 1% of that value.", "zero_point_terms": "They are harmonic, from the vibrations of 14 atoms at and around the reacting bonds, with all the others held. Each is for r²SCAN+rVV10's own states, and needn't suit a method whose value is between others.", "warnings": "The optimiser's points go through the program's interface for dynamics, which can warn of a trajectory's energy whenever the search jumps to an unrelated structure. A real change of electronic state at a given structure shows against its single point, and is then listed as a doubt."}, "known_errors": ["This sort of step missed our check against measurements. Against 3 measured activation energies of hydrides' and HCl's sticking on Si(001) and Ge(001), with zero-point terms added and the lowest of our mechanisms for each, r²SCAN+rVV10 was off by 0.33 eV on average (98% of their mean size), and too low in each. On the same structures the error was 0.26 eV (77%) in HSE06-D3(BJ), 0.21 eV (62%) in rev-vdW-DF2, 0.19 eV (57%) in RPBE. An apparent activation energy of sticking is only a rough measure of the saddle's energy from the gas.", "In 94 random steps of this kind, a second search with two to four times the tries found a path more than 0.1 eV lower, or one with no barrier, in 6, where barriers averaged 1.0 eV. Six slower ones hadn't ended, and neither search can find a mechanism that wasn't among its routes.", "On our structures, mostly of non-metals, VASP's single points repeated 133 of r²SCAN+rVV10's barriers to 0.008 eV on average (1% of their mean size), and 159 reaction energies to 0.012 eV (1%). A finer k-mesh moved such values by under 0.01 eV on average (under 1%), and by 0.17 eV at most.", "Energies are electronic ones, extrapolated to no smearing, with no zero-point, thermal or entropy terms and no spin–orbit coupling. They hold for this slab and coverage, and the slab's size wasn't varied for this case."], "reacting_bonds": {"site_and_mechanism": "SiH₃ goes to the Ge atom and Cl to the Sn atom", "bonds_to_form": ["Si159–Ge11", "Cl160–Sn15"], "bonds_to_break": ["Si159–Cl160"]}, "outcome": "One saddle was found on the path.", "values": [{"quantity": "barrier", "definition": "The energy of the saddle less that of the adsorbed complex. The path itself starts 0.10 eV above the latter, and no barrier between those two was calculated.", "eV": {"r²SCAN+rVV10": 0.5, "HSE06-D3(BJ)": 0.53, "rev-vdW-DF2": 0.6, "RPBE": 0.68, "ωB97M-V on a cluster": 0.63, "r²SCAN+rVV10 on a finer k-mesh": 0.5, "r²SCAN+rVV10 in VASP": 0.52}, "agreement": "The slab's 3 methods with dispersion span 0.10 eV, or 20% of r²SCAN+rVV10's value.", "zero_point_term_to_add_eV": {"r²SCAN+rVV10": -0.03}}, {"quantity": "saddle's energy from the gas", "definition": "The energy of the saddle less that of the reactants apart. It's negative where the saddle lies below the gas's level.", "eV": {"r²SCAN+rVV10": 0.03, "HSE06-D3(BJ)": -0.07, "rev-vdW-DF2": 0.19, "RPBE": 0.82, "ωB97M-V on a cluster": 0.03, "r²SCAN+rVV10 on a finer k-mesh": 0.03, "r²SCAN+rVV10 in VASP": 0.04}, "agreement": "The slab's 3 methods with dispersion disagree on the sign, and span 0.26 eV.", "zero_point_term_to_add_eV": {"r²SCAN+rVV10": 0.0}}, {"quantity": "reverse barrier", "definition": "The energy of the saddle less that of the path's end.", "eV": {"r²SCAN+rVV10": 1.7, "HSE06-D3(BJ)": 1.76, "rev-vdW-DF2": 1.47, "RPBE": 1.69, "ωB97M-V on a cluster": 1.82, "r²SCAN+rVV10 on a finer k-mesh": 1.7, "r²SCAN+rVV10 in VASP": 1.71}, "agreement": "The slab's 3 methods with dispersion span 0.29 eV, or 17% of r²SCAN+rVV10's value.", "zero_point_term_to_add_eV": {"r²SCAN+rVV10": -0.01}}, {"quantity": "largest rise", "definition": "Each method's own largest rise from one state to a later one, between the reactants and the products, among the states that it calculated. In r²SCAN+rVV10 it's from the adsorbed complex to the saddle.", "eV": {"r²SCAN+rVV10": 0.5, "HSE06-D3(BJ)": 0.53, "rev-vdW-DF2": 0.6, "RPBE": 0.82, "ωB97M-V on a cluster": 0.63, "r²SCAN+rVV10 on a finer k-mesh": 0.5, "r²SCAN+rVV10 in VASP": 0.52}, "agreement": "The slab's 3 methods with dispersion span 0.10 eV, or 20% of r²SCAN+rVV10's value.", "zero_point_term_to_add_eV": {"r²SCAN+rVV10": -0.03}}, {"quantity": "adsorption energy", "definition": "The energy of the adsorbed complex less that of the reactants apart. It's negative where the gas binds, before it reacts. Only places near the reacting sites were searched.", "eV": {"r²SCAN+rVV10": -0.47, "HSE06-D3(BJ)": -0.59, "rev-vdW-DF2": -0.41, "RPBE": 0.14, "ωB97M-V on a cluster": -0.6, "r²SCAN+rVV10 on a finer k-mesh": -0.47, "r²SCAN+rVV10 in VASP": -0.47}, "agreement": "The slab's 3 methods with dispersion agree on the sign, and span 0.18 eV, or 38% of r²SCAN+rVV10's value. RPBE, without dispersion, has the opposite sign to r²SCAN+rVV10.", "zero_point_term_to_add_eV": {"r²SCAN+rVV10": 0.03}}, {"quantity": "reaction energy", "definition": "The energy of the path's end less that of the reactants apart. It's negative where the step releases energy. The product is the minimum in which this path ends, and may not be the lowest.", "eV": {"r²SCAN+rVV10": -1.67, "HSE06-D3(BJ)": -1.83, "rev-vdW-DF2": -1.28, "RPBE": -0.87, "ωB97M-V on a cluster": -1.8, "r²SCAN+rVV10 on a finer k-mesh": -1.67, "r²SCAN+rVV10 in VASP": -1.67}, "agreement": "The slab's 3 methods with dispersion agree on the sign, and span 0.55 eV, or 33% of r²SCAN+rVV10's value. RPBE, without dispersion, has the same sign as r²SCAN+rVV10.", "zero_point_term_to_add_eV": {"r²SCAN+rVV10": 0.01}}], "rate_constants": {"about": "log₁₀ of rates in s⁻¹ over one saddle at one site, by harmonic transition-state theory. Each takes its method's energies, and r²SCAN+rVV10's quantum vibrations of the atoms that the zero-point terms cover, with those under 50 cm⁻¹ raised to that. The spread is that of the methods with dispersion. It isn't the whole error, since tunnelling, other paths, anharmonic motion and the other atoms' entropy are left out. None is given where a barrier is too low for the theory, or from a molecule that the method binds by under 3kT. They haven't been checked against measurements, and aren't rates of growth or etching.", "tables": [{"of": "From the gas over the saddle. It's for a free site and an ideal gas at 1 Torr, and holds while adsorbed molecules mostly desorb again. None is given where they would mostly fill the site.", "rates": [{"celsius": 300, "log10_per_second": {"r²SCAN+rVV10": 1.0, "HSE06-D3(BJ)": 1.9, "rev-vdW-DF2": -0.4, "RPBE": -6.0, "ωB97M-V on a cluster": 1.0}, "spread_in_decades": 2.3}, {"celsius": 400, "log10_per_second": {"r²SCAN+rVV10": 1.1, "HSE06-D3(BJ)": 1.9, "rev-vdW-DF2": -0.1, "RPBE": -4.8, "ωB97M-V on a cluster": 1.2}, "spread_in_decades": 2.0}, {"celsius": 500, "log10_per_second": {"r²SCAN+rVV10": 1.3, "HSE06-D3(BJ)": 1.9, "rev-vdW-DF2": 0.2, "RPBE": -3.9, "ωB97M-V on a cluster": 1.3}, "spread_in_decades": 1.7}]}, {"of": "From the adsorbed complex over the saddle. The molecule can desorb instead, so this doesn't rank gases by how readily they react.", "rates": [{"celsius": 300, "log10_per_second": {"r²SCAN+rVV10": 7.8, "HSE06-D3(BJ)": 7.6, "rev-vdW-DF2": 6.9, "RPBE": null, "ωB97M-V on a cluster": 6.7}, "spread_in_decades": 1.1}, {"celsius": 400, "log10_per_second": {"r²SCAN+rVV10": 8.4, "HSE06-D3(BJ)": 8.2, "rev-vdW-DF2": 7.6, "RPBE": null, "ωB97M-V on a cluster": 7.5}, "spread_in_decades": 0.9}, {"celsius": 500, "log10_per_second": {"r²SCAN+rVV10": 8.9, "HSE06-D3(BJ)": 8.7, "rev-vdW-DF2": 8.2, "RPBE": null, "ωB97M-V on a cluster": 8.0}, "spread_in_decades": 0.9}]}, {"of": "Backwards from the path's end over the saddle.", "rates": [{"celsius": 300, "log10_per_second": {"r²SCAN+rVV10": -2.6, "HSE06-D3(BJ)": -3.1, "rev-vdW-DF2": -0.6, "RPBE": -2.5, "ωB97M-V on a cluster": -3.7}, "spread_in_decades": 3.1}, {"celsius": 400, "log10_per_second": {"r²SCAN+rVV10": -0.4, "HSE06-D3(BJ)": -0.8, "rev-vdW-DF2": 1.3, "RPBE": -0.3, "ωB97M-V on a cluster": -1.3}, "spread_in_decades": 2.6}, {"celsius": 500, "log10_per_second": {"r²SCAN+rVV10": 1.2, "HSE06-D3(BJ)": 0.9, "rev-vdW-DF2": 2.8, "RPBE": 1.3, "ωB97M-V on a cluster": 0.5}, "spread_in_decades": 2.3}]}]}, "states": {"about": "All of these are r²SCAN+rVV10's, unless a key names another method. An atom's number is its place in the cell, and a bonded neighbour is any atom within about 1.3 times the sum of the covalent radii, which at a saddle can be a mere contact. Energies count from the surface before the step, with any arriving gas far away. An imaginary wavenumber is from DFT's curvature along a direction that the optimiser's model gave, so its size is a lower limit. Stiff vibrations are the harmonic ones above 1300 cm⁻¹, of the atoms around the reacting bonds alone. Bader's charges are left out where their basins were doubtful, and on a slab with covalent bonds between like atoms, where their signs can mislead. Löwdin's are on another scale, and are too positive by the electrons that their orbitals miss, as their mean shows. A slab's gap and edges are those of the whole thin slab at its k-points, surface states and underside included, so they aren't the material's own. Those points omit Γ, so they can overstate even the slab's gap, and serve only to compare states. Where a molecule has no bound empty level, its LUMO is a state of its box. The dipole is the whole cell's, and is positive where its positive end is on top.", "in_order": [{"state": "the surface before the step", "is": "a minimum", "stiff_vibrations_per_cm": [2020, 2049], "bonded_neighbours_Å": {"Ge11": "Ge27 2.40, Ge23 2.41, Ge12 2.50", "Sn15": "Ge31 2.71, Ge27 2.72, Ge16 2.77"}, "loewdin_charges_e": {"Ge11": 0.2, "Sn15": 0.08, "mean of all atoms": 0.03}, "gap_eV": {"r²SCAN+rVV10": 0.88, "HSE06-D3(BJ)": 1.23}, "band_edges_from_the_vacuum_eV": {"r²SCAN+rVV10": {"highest_filled": -5.06, "lowest_empty": -4.17}, "HSE06-D3(BJ)": {"highest_filled": -5.19, "lowest_empty": -3.97}}, "dipole_e_Å": 0.15}, {"state": "the arriving gas", "is": "a molecule of SiH₃Cl", "lengths_Å": {"Si159–Cl160": 2.05}, "stiff_vibrations_per_cm": [2246, 2255, 2256], "bonded_neighbours_Å": {"Si159": "H162 1.48, H161 1.48, H163 1.48, Cl160 2.05", "Cl160": "Si159 2.05"}, "loewdin_charges_e": {"Si159": 0.8, "Cl160": -0.26, "mean of all atoms": 0.06}, "homo_lumo_gap_eV": {"r²SCAN+rVV10": 7.31, "HSE06-D3(BJ)": 7.88}}, {"state": "the adsorbed complex", "is": "a minimum off the path, the lowest that was found with the gas whole, which may lie at another site", "energy_eV": -0.47, "lengths_Å": {"Si159–Cl160": 2.1, "Cl160–Ge11": 2.8, "Si159–Sn15": 4.01}, "stiff_vibrations_per_cm": [2018, 2047, 2246, 2266, 2283], "bonded_neighbours_Å": {"Ge11": "Ge27 2.42, Ge23 2.42, Ge12 2.51", "Sn15": "Ge31 2.71, Ge27 2.71, Ge16 2.76", "Si159": "H161 1.47, H163 1.48, H162 1.48, Cl160 2.10", "Cl160": "Si159 2.10"}, "loewdin_charges_e": {"Ge11": 0.2, "Sn15": 0.03, "Si159": 0.77, "Cl160": -0.17, "mean of all atoms": 0.03}, "gap_eV": {"r²SCAN+rVV10": 1.3, "HSE06-D3(BJ)": 1.66}, "dipole_e_Å": 0.41}, {"state": "the path's start", "is": "a minimum", "energy_eV": -0.36, "lengths_Å": {"Si159–Ge11": 3.9, "Cl160–Sn15": 2.91, "Si159–Cl160": 2.1}}, {"state": "the saddle", "is": "a saddle", "energy_eV": 0.03, "lengths_Å": {"Si159–Ge11": 2.73, "Cl160–Sn15": 2.7, "Si159–Cl160": 2.28}, "angles_deg": {"Cl160–Si159–Ge11": 86, "Si159–Cl160–Sn15": 109}, "imaginary_wavenumber_per_cm": 203, "stiff_vibrations_per_cm": [2035, 2062, 2088, 2143, 2231], "bonded_neighbours_Å": {"Ge11": "Ge27 2.47, Ge23 2.50, Ge12 2.54, Si159 2.73", "Sn15": "Ge27 2.59, Ge31 2.63, Ge16 2.67, Cl160 2.70", "Si159": "H161 1.48, H162 1.49, H163 1.50, Cl160 2.28, Ge11 2.73", "Cl160": "Si159 2.28, Sn15 2.70"}, "loewdin_charges_e": {"Ge11": -0.09, "Sn15": 0.45, "Si159": 0.63, "Cl160": -0.21, "mean of all atoms": 0.03}, "gap_eV": {"r²SCAN+rVV10": 1.5, "HSE06-D3(BJ)": 1.87}, "dipole_e_Å": 0.14}, {"state": "the path's end", "is": "a minimum", "energy_eV": -1.67, "lengths_Å": {"Si159–Ge11": 2.38, "Cl160–Sn15": 2.38, "Si159–Cl160": 4.0}, "stiff_vibrations_per_cm": [2047, 2063, 2205, 2217, 2235], "bonded_neighbours_Å": {"Ge11": "Si159 2.38, Ge27 2.44, Ge23 2.44, Ge12 2.50", "Sn15": "Cl160 2.38, Ge27 2.61, Ge31 2.61, Ge16 2.67", "Si159": "H161 1.48, H162 1.48, H163 1.49, Ge11 2.38", "Cl160": "Sn15 2.38"}, "loewdin_charges_e": {"Ge11": -0.03, "Sn15": 0.55, "Si159": 0.45, "Cl160": -0.35, "mean of all atoms": 0.03}, "gap_eV": {"r²SCAN+rVV10": 1.77, "HSE06-D3(BJ)": 2.17}, "dipole_e_Å": -0.05}]}, "structures": {"about": "Positions in Å of the reacting groups and the atoms that hold them, with the vacuum along +z. The slab is periodic in its plane, so two bonded atoms may be printed a cell apart. The minima and saddles are r²SCAN+rVV10's.", "the path's start": "Ge11 8.60 7.92 15.79; Ge12 11.15 7.97 15.40; Sn15 8.81 11.91 15.14; Ge16 11.47 11.98 15.35; Ge23 8.15 6.10 14.13; Ge27 8.07 9.65 14.08; Ge31 8.05 14.14 14.05; Si159 6.34 10.29 17.90; Cl160 7.97 11.62 17.92; H161 6.78 9.06 18.58; H162 5.28 10.99 18.65; H163 5.99 10.09 16.48", "the saddle": "Ge11 8.69 8.03 15.63; Ge12 11.22 8.01 15.37; Sn15 8.81 11.87 15.22; Ge16 11.47 11.97 15.35; Ge23 8.12 6.10 14.16; Ge27 8.13 9.73 13.93; Ge31 8.03 14.13 14.12; Si159 6.78 9.03 17.30; Cl160 8.19 10.79 17.61; H161 7.05 7.97 18.30; H162 5.72 9.89 17.93; H163 6.07 8.63 16.05", "the path's end": "Ge11 8.74 7.95 15.38; Ge12 11.24 7.99 15.34; Sn15 8.75 12.00 15.44; Ge16 11.43 12.00 15.39; Ge23 8.12 5.99 14.06; Ge27 8.08 9.89 14.06; Ge31 8.07 14.11 14.07; Si159 7.87 7.97 17.59; Cl160 7.86 11.97 17.64; H161 8.70 8.83 18.46; H162 6.47 8.46 17.56; H163 7.88 6.58 18.11"}, "run_times": ["relaxations with the learned potential PET-MAD and D3(BJ) (158 atoms): 47 s on 8 vCPUs (AMD EPYC).", "r²SCAN+rVV10 relaxation in our DFT code, with the learned potential PET-MAD choosing the steps, 9 runs (158 to 163 atoms): 155 to 2,002 s each on 16 vCPUs (AMD EPYC, Intel Xeon).", "r²SCAN+rVV10 single point in our DFT code, with a search for lower electronic states, 10 runs (158 to 163 atoms): 281 to 757 s each on 16 vCPUs (AMD EPYC, AMD EPYC 9755, Intel Xeon).", "search for the step's paths with the learned potential PET-MAD and D3(BJ) (163 atoms): 3,010 s on 16 vCPUs (AMD EPYC).", "r²SCAN+rVV10 relaxation of a molecule in our DFT code, with the learned potential PET-MAD choosing the steps (5 atoms): 15 s on 8 vCPUs (AMD EPYC).", "r²SCAN+rVV10 single point of a molecule in our DFT code, with a search for lower electronic states, 2 runs (5 atoms): 17 to 23 s each on 8 vCPUs (AMD EPYC).", "r²SCAN+rVV10 search for saddles and their ends in our DFT code, with the learned potential PET-MAD choosing the steps (163 atoms): 7,985 s on 16 vCPUs (Intel Xeon).", "rev-vdW-DF2 single point of a molecule in our DFT code, with a search for lower electronic states (5 atoms): 19 s on 8 vCPUs (AMD EPYC).", "RPBE single point of a molecule in our DFT code, with a search for lower electronic states (5 atoms): 10 s on 8 vCPUs (AMD EPYC).", "HSE06-D3(BJ) single point of a molecule in our DFT code, with a search for lower electronic states (5 atoms): 18 s on 8 vCPUs (AMD EPYC).", "rev-vdW-DF2 single point in our DFT code, with a search for lower electronic states (158 atoms): 180 s on 16 vCPUs (AMD EPYC).", "RPBE single point in our DFT code, with a search for lower electronic states (158 atoms): 274 s on 16 vCPUs (Intel Xeon).", "HSE06-D3(BJ) single point in our DFT code, with a search for lower electronic states (158 atoms): 39 s on one H100.", "r²SCAN+rVV10 single point in our DFT code, with a search for lower electronic states (158 atoms): 649 s on 60 vCPUs (Intel Xeon).", "rev-vdW-DF2 single points on 3 structures in our DFT code, with a search for lower electronic states (163 atoms): 992 s on 16 vCPUs (AMD EPYC 9755).", "RPBE single points on 3 structures in our DFT code, with a search for lower electronic states (163 atoms): 998 s on 16 vCPUs (AMD EPYC 9755).", "HSE06-D3(BJ) single points on 3 structures in our DFT code, with a search for lower electronic states (163 atoms): 131 s on one H100.", "r²SCAN+rVV10 single points on 3 structures in our DFT code, with a search for lower electronic states (163 atoms): 1,607 s on 60 vCPUs (AMD EPYC).", "r²SCAN+rVV10 force constants by finite differences in our DFT code, 4 runs (158 to 163 atoms): 2,785 to 6,978 s each on 16 vCPUs (AMD EPYC 9755, Intel Xeon).", "r²SCAN+rVV10 force constants by finite differences in our DFT code (5 atoms): 81 s on 8 vCPUs (AMD EPYC).", "single points of a molecule or a capped cluster in HSE06-D3(BJ), ωB97M-V, r²SCAN+rVV10, in a triple-zeta basis, in our DFT code, 2 runs (5 to 23 atoms): 8 to 56 s each on 8 vCPUs (AMD EPYC, Intel Xeon).", "single points of a molecule or a capped cluster in HSE06-D3(BJ), ωB97M-V, r²SCAN+rVV10, in a triple-zeta basis, in our DFT code, 3 runs (28 atoms): 34 to 82 s each on 16 vCPUs (AMD EPYC, Intel Xeon)."]}